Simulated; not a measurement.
{"molecule": "ZrHF3", "what": "How trifluorohydridozirconium ionises, takes up an electron and breaks into ions, in the gas", "formula": "HF3Zr", "about": "Each species is calculated as one molecule in vacuum, in its lowest form found. Molecules are chosen to fill series, and some have never been made.", "series": ["The ions of MHF3, in the gas", "The ions of ZrF3X, in the gas", "The ions of ZrHX3, in the gas", "The ions of ZrH₄₋ₙFₙ, in the gas", "The ions of ZrHFₙ, in the gas", "Ions by the loss of H from MHF3, in the gas", "Ions by the loss of X from ZrF3X, in the gas", "Ions by the loss of H from ZrHX3, in the gas", "Ions by the loss of H from ZrH₄₋ₙFₙ, in the gas", "Ions by the loss of H from ZrHFₙ, in the gas", "Ions by the loss of F from MHF3, in the gas", "Ions by the loss of F from ZrF3X, in the gas", "Ions by the loss of X from ZrHX3, in the gas", "Ions by the loss of F from ZrH₄₋ₙFₙ, in the gas", "Ions by the loss of F from ZrHFₙ, in the gas"], "method": {"program": "PySCF 2.15.1, with density fitting. Our own code converges most of its orbitals, by direct minimisation, moves the atoms, and does some of its sums in a faster order.", "structures": "Relaxed in ωB97X-D3(BJ) and def2-TZVP (def2-SVP on C and H past 12 atoms), with core potentials beyond Kr, and with diffuse s and p functions for an anion. Differences of its forces gave the harmonic vibrations. Hirshfeld's charges and spins rest on spherical, spin-restricted Hartree–Fock atoms in their ground configurations, with fractional fillings.", "search": "A neutral's shapes, conformers and spins were searched with the learned potential OrbMol-v2, and then with DFT. Each ion was relaxed in its likely spins, first in def2-SVP, from the neutral's structure, from forms that the potential proposed and, with up to 8 atoms, from stretched and bent ones. It's the lowest form that any start reached, even if its bonds changed. Other isomers weren't searched for, and may lie lower.", "energies": "Differences of single points on those structures, with all electrons and scalar relativity (X2C), in x2c-TZVPPall with diffuse s, p and d functions (on H, x2c-TZVPall with a diffuse s). Each electronic state is the lowest found in ωB97X-D3(BJ), and the other methods start from it. Open shells are unrestricted, and so is a singlet where that was found to lower it. The main method is ωB97M-V, whose VV10 term is added after convergence, and B2GP-PLYP is a double hybrid. Each species has the spin that is lowest in ωB97M-V, unless all three other functionals put another lower. PBE0, and r²SCAN more so, tend to spread a hole or an extra electron too widely, which makes such ions too stable. An anion counts only if it holds its electron, in ωB97M-V and at its own structure, since the energy of one that doesn't depends on the basis.", "CCSD(T)": "On BHandHLYP's determinant of the same state, in x2c-QZVPPall with diffuse s to f functions (on H, x2c-TZVPPall with diffuse s and p). The empty orbitals are cut to the natural ones with fillings over about 10⁻⁴, and MP2 adds the rest. The valence is correlated, with the outer core of groups 1 to 12 and the filled d shell of groups 13 and 14. It isn't extrapolated to a complete basis.", "shared_terms": "Every method's value includes the same spin–orbit shift, from two-component X2C with Boettger's screening, in a split-valence basis, with 30% exact and 70% non-collinear Slater exchange, whose spin part is scaled where a transition metal's spin would otherwise change. In tests that scaling itself lowered a state by up to 0.14 eV (2% of an ionisation energy), and which states had it isn't recorded. The shift can also miss much of a degenerate level's lowering, which matters most in small radicals of heavy metals. Adiabatic values and thresholds are for 0 K, with the same unscaled zero-point energies. Vertical ones have none. An affinity is positive where the anion lies below the neutral.", "neutrals_whose_search_was_refined_in_PBE0-D3(BJ)_in_dft": ["ZrF3"]}, "checks_against_measurements": ["On 24 measured vertical ionisation energies of transition metals' compounds (d⁰ and d¹⁰ halides and oxides, metallocenes and two carbonyls), ωB97M-V is off by a mean of 0.22 eV (2.3%), which passes the limit of 5% that was set beforehand, as do its trends. It had no case like this one, so this counts as unchecked.", "On 23 measured adiabatic ionisation energies of transition metals' compounds (small oxides, carbonyls, Cp compounds and three monofluorides), ωB97M-V is off by a mean of 0.22 eV (2.9%), which passes the limit of 5% that was set beforehand, as do its trends. It had no case like this one, so this counts as unchecked.", "On 36 measured adiabatic electron affinities of transition metals' compounds (mostly oxides and carbonyls, with only two halides), ωB97M-V is off by a mean of 0.20 eV (9.8%), which passes the limit of 12% that was set beforehand, as do its trends. It had no case like this one, so this counts as unchecked.", "On 14 measured vertical detachment energies (two thirds of them of metal halides' closed-shell anions), ωB97M-V is off by a mean of 0.13 eV (2.7%), but that is too few to judge. It gave no value for 1 more. Its mean signed error is -2.0%, and its largest is 0.22 eV. Its differences between related molecules are 17% off, and 5 of the 5 that are clearly not zero have the right sign. The other methods' mean errors are PBE0-D3(BJ) 11.1% on 14, r²SCAN-D4 15.0% on 14, B2GP-PLYP-D3(BJ) 5.4% on 14, CCSD(T) 1.2% on 14.", "On 16 measured thresholds of dissociative ionisation (of halomethanes, three hydrides and three carbonyls), ωB97M-V is off by a mean of 0.25 eV (2.1%), which passes the limit of 3% that was set beforehand, as do its trends. It had no case like this one, so this counts as unchecked.", "Vertical affinities and the other thresholds have no check of their own."], "check_of_the_search": "120 of these molecules, of up to 25 atoms, were drawn at random and calculated again from other starts, with twice the search. Of 63 main-group ones, 59 kept their ionisation energies and adiabatic affinity within 0.05 eV (about 0.5% of an ionisation energy), and in 1 a value changed by over 0.2 eV or only one search found the ion. Of 57 with a transition metal, 54 kept their ionisation energies and adiabatic affinity within 0.05 eV (about 0.5% of an ionisation energy), and in none a value changed by over 0.2 eV or only one search found the ion.", "check_in_a_second_code": "Psi4 1.11 repeated ωB97M-V's single points for 56 small molecules drawn at random, from its own first guess and with no search for the electronic state. Of 99 adiabatic ionisation energies and affinities, 88 agree within 0.02 eV (about 0.2% of an ionisation energy, or 1% of an affinity), and 9 differ by over 0.1 eV. In 8 of those Psi4's total energies are the higher, as they would be if it stopped in a higher state. The median difference is 0.3 meV. ", "ionisation": {"vertical_ionisation_energy": {"eV": {"ωB97M-V": 11.83, "PBE0-D3(BJ)": 11.57, "r²SCAN-D4": 11.42, "B2GP-PLYP-D3(BJ)": 11.61, "CCSD(T)": 11.71}, "agreement": "They agree on its sign, and span 0.41 eV (3% of ωB97M-V's).", "of_which_eV": {"spin–orbit": 0.0}}, "adiabatic_ionisation_energy": {"eV": {"ωB97M-V": 10.8, "PBE0-D3(BJ)": 10.6, "r²SCAN-D4": 10.55, "B2GP-PLYP-D3(BJ)": 10.67, "CCSD(T)": 10.78}, "agreement": "They agree on its sign, and span 0.25 eV (2% of ωB97M-V's).", "of_which_eV": {"zero-point": -0.11, "spin–orbit": 0.0}}, "the_ion's_relaxation_from_the_neutral's_structure_in_ωB97M-V_eV": -0.92, "the_orbital_that_is_emptied_in_ωB97M-V": {"percent_on": {"H 1s": 63, "Zr 4d": 20, "Zr 5s": 11}, "rms_radius_Å": 1.2, "without_that_electron_it_is_a": "doublet"}}, "attachment": {"adiabatic_electron_affinity": {"eV": {"ωB97M-V": 0.54, "PBE0-D3(BJ)": 0.54, "r²SCAN-D4": 0.56, "B2GP-PLYP-D3(BJ)": 0.5, "CCSD(T)": 0.51}, "agreement": "They agree on its sign, and span 0.06 eV (11% of ωB97M-V's).", "of_which_eV": {"zero-point": 0.06, "spin–orbit": 0.0}}, "anion's_vertical_detachment_energy": {"eV": {"ωB97M-V": 1.46, "PBE0-D3(BJ)": 1.51, "r²SCAN-D4": 1.47, "B2GP-PLYP-D3(BJ)": 1.43, "CCSD(T)": 1.44}, "agreement": "They agree on its sign, and span 0.08 eV (5% of ωB97M-V's).", "of_which_eV": {"spin–orbit": 0.0}}, "the_extra_electron's_orbital_in_the_relaxed_anion_in_ωB97M-V": {"percent_on": {"Zr 4d": 70, "Zr 5s": 19, "F 2p": 5, "beyond the free atoms' filled and partly filled shells": 4}, "rms_radius_Å": 1.7, "without_that_electron_it_is_a": "singlet"}, "notes": ["At the neutral's structure, ZrHF3⁻ isn't bound in these calculations, so no vertical affinity is given."]}, "breaking": {"a_threshold_is": "The least energy that an electron has to bring, for two parts at rest in their lowest forms. An ion can appear later than that, since no barrier or rate of breaking is calculated, and attachment happens only at the molecule's resonances, which aren't calculated either. A negative threshold means that the step gives out energy. To break a bond into neutrals or an ion pair, an electron usually has to excite the molecule first, which can take several eV more than the energy given. Only the breaks that are listed were calculated, and another, such as one within a ligand or the loss of H2 or HX, may need less.", "breaks": [{"parts": [{"species": "ZrF3", "name": "zirconium trifluoride", "spins": {"ZrF3": "doublet", "ZrF3⁺": "singlet", "ZrF3⁻": "singlet"}, "in_ωB97M-V_eV": {"adiabatic ionisation energy": 7.88, "adiabatic electron affinity": 1.01}}, {"species": "H", "name": "hydrogen atom", "spins": {"H": "doublet", "H⁺": "singlet", "H⁻": "singlet"}, "in_ωB97M-V_eV": {"adiabatic ionisation energy": 13.45, "adiabatic electron affinity": 0.76}}], "thresholds": [{"bond dissociation energy at 0 K": "ZrHF3 → ZrF3 + H", "eV": {"ωB97M-V": 3.16, "PBE0-D3(BJ)": 3.01, "r²SCAN-D4": 3.04, "B2GP-PLYP-D3(BJ)": 3.06, "CCSD(T)": 3.15}, "agreement": "They agree on its sign, and span 0.15 eV (5% of ωB97M-V's).", "of_which_eV": {"zero-point": -0.19, "spin–orbit": 0.0}}, {"dissociative ionisation": "e⁻ + ZrHF3 → ZrF3⁺ + H + 2 e⁻", "eV": {"ωB97M-V": 11.04, "PBE0-D3(BJ)": 10.92, "r²SCAN-D4": 10.9, "B2GP-PLYP-D3(BJ)": 11.0, "CCSD(T)": 11.09}, "agreement": "They agree on its sign, and span 0.19 eV (2% of ωB97M-V's).", "of_which_eV": {"zero-point": -0.16, "spin–orbit": 0.0}, "dissociation_energy_of_ZrHF3⁺_into_these_in_ωB97M-V_eV": 0.24}, {"dissociative ionisation": "e⁻ + ZrHF3 → ZrF3 + H⁺ + 2 e⁻", "eV": {"ωB97M-V": 16.61, "PBE0-D3(BJ)": 16.64, "r²SCAN-D4": 16.65, "B2GP-PLYP-D3(BJ)": 16.64, "CCSD(T)": 16.75}, "agreement": "They agree on its sign, and span 0.14 eV (1% of ωB97M-V's).", "of_which_eV": {"zero-point": -0.19, "spin–orbit": 0.0}, "dissociation_energy_of_ZrHF3⁺_into_these_in_ωB97M-V_eV": 5.81}, {"dissociative attachment": "e⁻ + ZrHF3 → ZrF3⁻ + H", "eV": {"ωB97M-V": 2.15, "PBE0-D3(BJ)": 2.11, "r²SCAN-D4": 2.22, "B2GP-PLYP-D3(BJ)": 2.04, "CCSD(T)": 2.03}, "agreement": "They agree on its sign, and span 0.19 eV (9% of ωB97M-V's).", "of_which_eV": {"zero-point": -0.2, "spin–orbit": 0.0}, "dissociation_energy_of_ZrHF3⁻_into_these_in_ωB97M-V_eV": 2.68}, {"dissociative attachment": "e⁻ + ZrHF3 → ZrF3 + H⁻", "eV": {"ωB97M-V": 2.39, "PBE0-D3(BJ)": 2.42, "r²SCAN-D4": 2.36, "B2GP-PLYP-D3(BJ)": 2.55, "CCSD(T)": 2.43}, "agreement": "They agree on its sign, and span 0.19 eV (8% of ωB97M-V's).", "of_which_eV": {"zero-point": -0.19, "spin–orbit": 0.0}, "dissociation_energy_of_ZrHF3⁻_into_these_in_ωB97M-V_eV": 2.93}, {"ion pair": "e⁻ + ZrHF3 → ZrF3⁺ + H⁻ + e⁻", "eV": {"ωB97M-V": 10.28, "PBE0-D3(BJ)": 10.34, "r²SCAN-D4": 10.22, "B2GP-PLYP-D3(BJ)": 10.49, "CCSD(T)": 10.36}, "agreement": "They agree on its sign, and span 0.27 eV (3% of ωB97M-V's).", "of_which_eV": {"zero-point": -0.16, "spin–orbit": 0.0}}]}, {"parts": [{"species": "ZrHF2", "name": "difluorohydridozirconium", "spins": {"ZrHF2": "doublet", "ZrHF2⁺": "singlet", "ZrHF2⁻": "singlet"}, "in_ωB97M-V_eV": {"adiabatic ionisation energy": 7.69, "adiabatic electron affinity": 0.82}}, {"species": "F", "name": "fluorine atom", "spins": {"F": "doublet", "F⁺": "triplet", "F⁻": "singlet"}, "in_ωB97M-V_eV": {"adiabatic ionisation energy": 17.43, "adiabatic electron affinity": 3.34}}], "thresholds": [{"bond dissociation energy at 0 K": "ZrHF3 → ZrHF2 + F", "eV": {"ωB97M-V": 6.83, "PBE0-D3(BJ)": 6.7, "r²SCAN-D4": 6.84, "B2GP-PLYP-D3(BJ)": 6.83, "CCSD(T)": 6.88}, "agreement": "They agree on its sign, and span 0.18 eV (3% of ωB97M-V's).", "of_which_eV": {"zero-point": -0.1, "spin–orbit": 0.0}}, {"dissociative ionisation": "e⁻ + ZrHF3 → ZrHF2⁺ + F + 2 e⁻", "eV": {"ωB97M-V": 14.52, "PBE0-D3(BJ)": 14.41, "r²SCAN-D4": 14.51, "B2GP-PLYP-D3(BJ)": 14.56, "CCSD(T)": 14.6}, "agreement": "They agree on its sign, and span 0.19 eV (1% of ωB97M-V's).", "of_which_eV": {"zero-point": -0.05, "spin–orbit": 0.0}, "dissociation_energy_of_ZrHF3⁺_into_these_in_ωB97M-V_eV": 3.72}, {"dissociative ionisation": "e⁻ + ZrHF3 → ZrHF2 + F⁺ + 2 e⁻", "eV": {"ωB97M-V": 24.26, "PBE0-D3(BJ)": 24.13, "r²SCAN-D4": 24.36, "B2GP-PLYP-D3(BJ)": 24.2, "CCSD(T)": 24.2}, "agreement": "They agree on its sign, and span 0.23 eV (1% of ωB97M-V's).", "of_which_eV": {"zero-point": -0.1, "spin–orbit": 0.0}, "dissociation_energy_of_ZrHF3⁺_into_these_in_ωB97M-V_eV": 13.46}, {"dissociative attachment": "e⁻ + ZrHF3 → ZrHF2⁻ + F", "eV": {"ωB97M-V": 6.01, "PBE0-D3(BJ)": 5.9, "r²SCAN-D4": 5.98, "B2GP-PLYP-D3(BJ)": 6.02, "CCSD(T)": 5.95}, "agreement": "They agree on its sign, and span 0.12 eV (2% of ωB97M-V's).", "of_which_eV": {"zero-point": -0.13, "spin–orbit": 0.0}, "dissociation_energy_of_ZrHF3⁻_into_these_in_ωB97M-V_eV": 6.55}, {"dissociative attachment": "e⁻ + ZrHF3 → ZrHF2 + F⁻", "eV": {"ωB97M-V": 3.49, "PBE0-D3(BJ)": 3.48, "r²SCAN-D4": 3.55, "B2GP-PLYP-D3(BJ)": 3.48, "CCSD(T)": 3.53}, "agreement": "They agree on its sign, and span 0.07 eV (2% of ωB97M-V's).", "of_which_eV": {"zero-point": -0.1, "spin–orbit": 0.0}, "dissociation_energy_of_ZrHF3⁻_into_these_in_ωB97M-V_eV": 4.03}, {"ion pair": "e⁻ + ZrHF3 → ZrHF2⁺ + F⁻ + e⁻", "eV": {"ωB97M-V": 11.18, "PBE0-D3(BJ)": 11.19, "r²SCAN-D4": 11.22, "B2GP-PLYP-D3(BJ)": 11.21, "CCSD(T)": 11.26}, "agreement": "They agree on its sign, and span 0.08 eV (1% of ωB97M-V's).", "of_which_eV": {"zero-point": -0.05, "spin–orbit": 0.0}}]}], "notes": ["In ωB97M-V the lowest dissociative ionisation here is e⁻ + ZrHF3 → ZrF3⁺ + H + 2 e⁻, at 11.04 eV. It's the lowest in the other methods too.", "In ωB97M-V the lowest dissociative attachment here is e⁻ + ZrHF3 → ZrF3⁻ + H, at 2.15 eV. It's the lowest in the other methods too."]}, "structures": [{"species": "ZrHF3", "spin": "singlet", "starts_relaxed": {"by the learned potential": 16, "by DFT": 5}, "in_ωB97X-D3(BJ)": {"parts": [{"part": "Zr", "count": 1, "Hirshfeld_charge_e": 0.95}, {"part": "H", "count": 1, "distances_Å": {"Zr–H": 1.846}, "Hirshfeld_charge_e": -0.17}, {"part": "F", "count": 3, "distances_Å": {"Zr–F": 1.896}, "Hirshfeld_charge_e": -0.26}], "angles_degrees": {"F–Zr–F": [112], "F–Zr–H": [107]}, "zero_point_energy_eV": 0.331, "harmonic_wavenumbers_cm⁻¹": "164 165 167 507 511 676 696 696 1758", "atoms_Å": "Zr 0.000 0.000 0.000; H 0.377 -1.719 -0.556; F -1.878 0.112 0.235; F 0.606 1.173 -1.360; F 0.926 0.279 1.630"}}, {"species": "ZrHF3⁺", "spin": "doublet", "⟨S²⟩_in_ωB97M-V": 0.75, "starts_relaxed": {"by the learned potential": 22, "by DFT": 9}, "in_ωB97X-D3(BJ)": {"parts": [{"part": "Zr", "count": 1, "Hirshfeld_charge_e": 1.33, "Hirshfeld_spin": 0.23}, {"part": "H", "count": 1, "distances_Å": {"Zr–H": 2.52}, "Hirshfeld_charge_e": 0.21, "Hirshfeld_spin": 0.77}, {"part": "F", "count": 3, "distances_Å": {"Zr–F": 1.846}, "Hirshfeld_charge_e": -0.18, "Hirshfeld_spin": 0.0}], "angles_degrees": {"F–Zr–F": [112], "F–Zr–H": [105, 106, 108]}, "zero_point_energy_eV": 0.222, "harmonic_wavenumbers_cm⁻¹": "81 111 125 176 180 638 754 761 762", "atoms_Å": "Zr 0.000 0.000 0.000; H 0.501 -2.345 -0.776; F -1.830 0.086 0.223; F 0.588 1.092 -1.367; F 0.910 0.301 1.577"}}, {"species": "ZrHF3⁻", "spin": "doublet", "⟨S²⟩_in_ωB97M-V": 0.75, "starts_relaxed": {"by the learned potential": 22, "by DFT": 10}, "in_ωB97X-D3(BJ)": {"parts": [{"part": "Zr", "count": 1, "Hirshfeld_charge_e": 0.36, "Hirshfeld_spin": 0.9}, {"part": "H", "count": 1, "distances_Å": {"Zr–H": 1.933}, "Hirshfeld_charge_e": -0.26, "Hirshfeld_spin": 0.03}, {"part": "F", "count": 3, "distances_Å": {"Zr–F": 1.994}, "Hirshfeld_charge_e": -0.37, "Hirshfeld_spin": 0.03}], "angles_degrees": {"F–Zr–F": [100, 142], "F–Zr–H": [94, 133]}, "zero_point_energy_eV": 0.272, "harmonic_wavenumbers_cm⁻¹": "103 139 155 377 528 535 538 552 1464", "atoms_Å": "Zr 0.000 0.000 0.000; H 0.831 -1.645 -0.582; F -1.893 0.509 0.368; F 0.292 0.936 -1.727; F 0.699 -0.126 1.854"}}], "run_times": ["search over shapes, conformers and spins, with the learned potential OrbMol-v2, 2 runs (4 to 5 atoms): 13 to 16 s each on 4 vCPUs (AMD EPYC).", "ωB97X-D3(BJ) relaxations of a neutral species, with its vibrations, and its single points in four functionals and with spin–orbit coupling, and its ions at that structure, its Hartree–Fock orbitals and its dipole in small fields, in PySCF, 5 runs (1 to 5 atoms): 6 to 468 s each on 4 vCPUs (AMD EPYC).", "CCSD(T) in a quadruple-zeta basis, in PySCF, 11 runs (4 to 5 atoms): 46 to 411 s each on 16 vCPUs (AMD EPYC, Intel Xeon).", "search over the ions' shapes, conformers and spins, with the learned potential OrbMol-v2, 3 runs (4 to 5 atoms): 17 to 24 s each on 4 vCPUs (AMD EPYC).", "ωB97X-D3(BJ) relaxations of a cation, with its vibrations, and its single points in four functionals and with spin–orbit coupling, in PySCF, 5 runs (1 to 5 atoms): 4 to 305 s each on 4 vCPUs (AMD EPYC, Intel Xeon).", "ωB97X-D3(BJ) relaxations of an anion, with its vibrations, and its single points in four functionals and with spin–orbit coupling, in PySCF, 5 runs (1 to 5 atoms): 4 to 431 s each on 4 vCPUs (AMD EPYC).", "CCSD(T) in a quadruple-zeta basis, in PySCF, 6 runs (1 atoms): 4 to 8 s each on 4 vCPUs (AMD EPYC).", "CCSD(T) in a quadruple-zeta basis, in PySCF, 6 runs (4 atoms): 31 to 153 s each on 8 vCPUs (AMD EPYC)."]}